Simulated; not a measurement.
{"formula": "K3HgF7", "space_group": "Cm", "property": "orbital make-up of the electronic states", "method": {"name": "r²SCAN, with Löwdin's projections of the states", "program": "our DFT code", "known_error": "In our tests on 61 crystals, our DFT code and VASP agreed within 0.05 eV on a centre and 1 point on a share nine times in ten, but another choice of orbitals often changes a share by 10 to 60% of itself, and typically moves a centre by 0.1 eV, or by 0.3 for an early metal's d and 0.7 for a metal's p."}, "notes": ["Our DFT code projects the states on free atoms' orbitals, made orthogonal by Löwdin's method, and our own script averages over energy, so counts and shares are approximate.", "A shell's centre is the mean energy of the middle 80% of its filled states, over all its element's atoms, and its marks are the means around their 10% and 90% points. Its count includes its share of the bonds, so a formally empty shell has one too.", "What a shell has below the lowest energy that is counted, as in the 2s bands of N, O and F, is left out, so its count can be short.", "Energies are from the valence-band top, and states are counted down to −12 eV, or −17 for K 3p and Hg 5d. A shell may have gaps between its marks, so its centre is a mean and needn't be a level. Weight in a distant band can pull a mark far out, and the centre too.", "The shares of the highest filled and the lowest empty state are means over any states that are degenerate with them. Those within 0.3 eV can differ, since a flatter band nearby can outweigh that state.", "The rest of the states lies in shells that aren't named, such as most elements' outer s, or in no orbital, as between the atoms. Most metals' empty p shells aren't projected on, so their neighbours' counts and shares take in part of that weight.", "These states are calculated without spin–orbit coupling, which would split Hg 5d.", "The remaining notes are on the crystal's structure and ground state.", "r²SCAN can choose the wrong magnetic order, or give one to a crystal that really has none."], "caution": "The crystal's structure or ground state is in some doubt; see the notes after the results.", "values": {"filled_shells": {"K 3p": {"electrons_per_atom": 6.0, "centre_eV": -10.22, "lower_mark_eV": -10.4, "upper_mark_eV": -10.1}, "Hg 5d": {"electrons_per_atom": 9.3, "centre_eV": -5.56, "lower_mark_eV": -6.6, "upper_mark_eV": -1.8}, "F 2p": {"electrons_per_atom": 5.6, "centre_eV": -1.86, "lower_mark_eV": -4.2, "upper_mark_eV": -0.5}}, "shares_within_0.3_eV_of_the_valence_band_top_percent": {"F 2p": 85, "Hg 5d": 13, "the rest": 2}, "shares_within_0.3_eV_of_the_conduction_band_bottom_percent": {"F 2p": 74, "Hg 5d": 25, "the rest": 2}, "shares_of_the_highest_filled_state_percent": {"F 2p": 92, "Hg 5d": 6, "the rest": 2}, "shares_of_the_lowest_empty_state_percent": {"F 2p": 80, "Hg 5d": 19, "the rest": 2}, "other_spins_edge_below_the_valence_band_top_eV": 0.28, "other_spins_edge_above_the_conduction_band_bottom_eV": 4.17, "top_and_bottom_have_opposite_spins": false}, "structure": {"cell": {"a": 7.341, "b": 8.122, "c": 6.753, "beta": 108.38}, "sites": [["K", "2a", 0, 0, 0], ["K", "4b", 0.0182, 0.266, 0.5369], ["Hg", "2a", 0.4912, 0, 0.0466], ["F", "2a", 0.3458, 0, 0.2803], ["F", "2a", 0.635, 0, 0.8182], ["F", "2a", 0.8429, 0, 0.6031], ["F", "4b", 0.1598, 0.3072, 0.2107], ["F", "4b", 0.3159, 0.1781, 0.8569]], "relaxed_in": "r²SCAN", "starting_structure": "a calculated one from the Alexandria database"}, "ground_state": {"method": "r²SCAN", "program": "our DFT code", "energy_above_hull_meV_per_atom": 44, "magnetic_order": "ferromagnetic", "kind_of_order_is_decided_in_this_method": false}, "notes_on_the_results": {"notes": ["The highest energy at which K 3p holds most of the states is −10.02 eV, and the next band begins 3.00 eV above that.", "The remaining notes are on the crystal's structure and ground state.", "The crystal's relaxation moved far from the starting structure.", "The magnetic order is undecided, since the lowest states are too close to rank with confidence.", "At its size, the gap in r²SCAN is typically 20 to 40% too narrow, by our tests, and can be under half the real one."]}, "run_times": {"this_property": ["Our DFT code, r²SCAN single point with density of states (11 atoms, 180 k-points, 1,089-point k-mesh for the density of states, spin-polarised): 1.9 min on 16 vCPUs (Intel Xeon)."]}}